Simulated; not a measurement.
{"formula": "HfNi4Sn", "space_group": "F-43m", "property": "magnetic ground state among collinear orders", "method": {"name": "r²SCAN", "program": "dft", "known_error": "On metals of V to Ni other than oxides and halides in our tests, it told rightly whether a magnet has a net moment or is an antiferromagnet in 82 of 96, made strong magnets' net moments 14% too large on average, and gave moments to 13 of 22 that have no magnetic order. Its competing phases and elements may have used any of our builds. Put on one zero, their energies agreed within 0.13 meV per atom in nine of ten, but about one magnetic run in fifty ended in another state."}, "notes": ["The moments are spins alone, and a site's is that within a sphere whose radius is about 0.4 of its atom's shortest bond.", "The values with spin–orbit coupling rest on a further run, with no atom moved and the spins started along c. All the others leave it out.", "The polarisation is averaged over about 0.1 eV.", "Moments that are too large can reverse the polarisation's sign, as they do in iron.", "In our tests r²SCAN made most magnetic metals' net moments too large, a few by over half. A weak moment can be several times too large, and even a large one may not be real."], "caution": "Some of these results are doubtful; see the notes after them.", "values": {"magnetic_order": "ferromagnetic", "kind_of_order_is_decided_in_this_method": false, "net_moment_μB_per_formula_unit": 0.41, "magnetisation_T": 0.06, "site_moments_μB": {"Hf": -0.04, "Ni": 0.15}, "spin_polarisation_at_fermi_level_percent": 28, "with_spin_orbit": {"net_spin_moment_μB_per_formula_unit": 0.32}, "without_it_on_the_same_k_points": {"net_spin_moment_μB_per_formula_unit": 0.33}, "list_of_orders": [{"order": "parallel spins", "energy_meV_per_magnetic_atom": 0}, {"order": "no moments", "energy_meV_per_magnetic_atom": 1.6}]}, "structure": {"cell": {"a": 6.841}, "sites": [["Hf", "4a", 0, 0, 0], ["Ni", "16e", 0.6254, 0.6254, 0.6254], ["Sn", "4c", 0.25, 0.25, 0.25]], "relaxed_in": "r²SCAN", "starting_structure": "a calculated one from the Alexandria database"}, "ground_state": {"method": "r²SCAN", "program": "dft", "energy_above_hull_meV_per_atom": 56}, "notes_on_the_results": {"notes": ["By their coarse meshes of k-points, the list's energies can be several meV off.", "The magnetic order is undecided, since the lowest states are too close to rank with confidence. One of them has no moments, and the values are for another. DFT often gives a metal weak moments that the real one lacks, so this one's may not be real.", "No state is clearly lower than this one, of those found from eight collinear starts. The list's distances and energies, per Ni, are from rougher runs with fewer k-points, on the structure relaxed from parallel spins. With the full k-points, and relaxed only where that promised a gain, the best other state lies 2.3 meV per Ni higher. One rougher run, whose opposed spins are slight within the atomic spheres, ended 1.7 meV per Ni above parallel spins, and isn't counted among the other states."]}}